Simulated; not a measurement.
{"material": "amorphous SiO₂/largely crystalline HfO₂ with an oxide layer of 75% Sn and 25% Ag", "family": "dipole layers between amorphous silica and largely crystalline hafnia", "design": {"dopant": "Sn", "codopant": "Ag", "share": 25}, "added_cations_1e14_per_cm2": {"Ag": 1.81, "Sn": 5.44}, "method": "Learned potentials made this structure. NEP89 quenched the two films, and PET-MAD relaxed them, and then, with every mass set to 25 u, melted the middle of the stack at 5000 K, held it at 3200 K for 4.5 ps, cooled it to 1400 K in 9 ps and then to 100 K, and relaxed it. r²SCAN at 500 eV (PAW, Γ point, dipole correction) then relaxed it for up to 12 steps, towards 0.12 eV/Å. Atoms tagged 0 stayed where the potentials put them, and those tagged 2 moved as one body. The undoped stacks' and crystalline oxides' values were calculated beforehand in the DFT code, with the same PAW files. A threshold shift is the vacuum step of a blank, which is the same stack with a layer of HfO₂, less this stack's.", "check_against_measurements": "This method missed its check: for six elements, differences between mean shifts were 0.32 V off, where 0.25 was allowed and predicting no change gives 0.44. That supports a large change's direction, and not its size. The other quantities are unchecked. No measured shift was compared for Ag. No measured shift was compared for Sn.", "limits": "There is no silicon channel, gate metal or fixed charge, and the layer was put at the interface by hand. The potentials have no explicit long-range electrostatics. PET-MAD's energies favour large dipoles more than r²SCAN's do, so it probably exaggerates differences between layers. The slab's free faces can set its gap. The melt's height is fixed by an assumed volume for each oxide, which the added thickness mostly repeats.", "note": "This is one small glass. Its step scatters from glass to glass by 0.6 to 1.2 V, depending on the layer, so only the mean of many is a prediction. A state's shares are as the DFT code divides it among the atoms, and another division would give other shares.", "zero_of_the_shifts": "The blank only adds HfO₂ to HfO₂, which should shift nothing, yet its vacuum step lies 0.26 ± 0.05 V from that of the stack with no layer, for an unknown cause. So the zero of these shifts is unsure by about that much, and those from the blank were mostly more negative than the measured ones. This layer's mean shift is negative from the blank and positive from the stack with no layer, so the calculation doesn't show which way it moves a threshold.", "threshold_shift_of_all_cells_V": {"mean": -0.268, "standard_error": 0.071, "cells": 116, "mean_from_the_stack_with_no_layer": 0.018}, "left_out_of_the_mean_because": "the gap was under 0.2 eV", "r2SCAN": {"vacuum_step_hafnia_less_silica_eV": -1.435, "slab_gap_eV": 0.034, "highest_filled_state_shares": {"O": 0.95, "Si": 0.05, "Hf": 0.0, "Sn": 0.0, "Ag": 0.0}, "lowest_empty_state_shares": {"O": 0.52, "Si": 0.01, "Hf": 0.04, "Sn": 0.26, "Ag": 0.17}, "threshold_shift_V": 0.429, "largest_force_left_eV_per_angstrom": 0.467, "dopants": {"Ag": {"effective_coordination_number": 4.24, "oxygen_bond_angstrom": 2.357, "share_of_its_oxygens_on_Si": 0.75, "share_of_its_oxygens_on_Hf": 0.33}, "Sn": {"effective_coordination_number": 4.9, "oxygen_bond_angstrom": 2.045, "share_of_its_oxygens_on_Si": 0.31, "share_of_its_oxygens_on_Hf": 0.77}}, "Si_O_Si_bridges": 42, "oxygens_on_one_Si": 13, "O_O_bonds": 0}, "structure_from_the_learned_potentials": {"cell_angstrom": [10.5, 10.5, 29.0], "elements": "O Si O Si O O O O O O Si O Si O O O O Si O Si O O O Si O O Si O O O O Si Si Si O O Si O Si O O O O O O O Si Si Si O Si O Si Si O Si O O O O Si O Si Si O O O O O O Si O O Hf O O Hf Hf Hf Hf O Hf O O Hf O Hf Hf Hf Hf O Hf O O O Hf O O Hf Hf O O O O O O O O O O O Hf Hf O O O O O Hf O Hf Hf O Hf Hf O O O Hf O O O O O O O Hf O O O O O O O O O O Sn Sn Sn Sn Ag O O Sn O O O O O Sn O O Ag O", "tags": "011100111010010010100100011001100000111000110001110100000111101111111011211212222112122221111221122112222122121211212221211211122221121111121211111111111111111111111", "positions_angstrom": [[3.092, 1.121, 7.539], [0.102, 8.46, 11.581], [5.09, 5.846, 10.09], [6.586, 0.704, 12.956], [2.183, 6.984, 5.747], [3.866, 6.94, 7.788], [1.702, 2.045, 9.735], [10.236, 7.763, 10.183], [4.32, 8.933, 10.436], [9.058, 6.115, 8.457], [2.823, 9.552, 10.588], [5.565, 9.463, 7.38], [1.804, 0.98, 8.504], [0.177, 5.261, 10.219], [3.583, 2.873, 5.724], [0.832, 9.074, 6.386], [10.418, 4.881, 19.925], [8.568, 6.41, 6.946], [2.078, 10.001, 9.213], [7.041, 9.083, 7.942], [3.903, 4.361, 8.022], [9.516, 9.655, 11.569], [1.005, 6.893, 8.059], [4.42, 4.039, 6.507], [9.868, 6.897, 6.057], [6.514, 7.692, 11.741], [5.938, 8.937, 10.87], [9.535, 0.22, 5.378], [8.294, 2.97, 8.007], [2.374, 2.536, 12.489], [1.73, 8.724, 11.489], [8.001, 0.454, 5.91], [0.483, 0.132, 6.112], [3.167, 1.306, 5.933], [6.786, 10.088, 5.173], [8.024, 4.979, 6.324], [3.91, 5.947, 11.285], [8.63, 6.001, 11.87], [9.573, 4.778, 11.31], [7.524, 7.674, 7.188], [7.779, 2.079, 5.732], [0.487, 0.898, 7.559], [6.867, 8.946, 9.528], [10.452, 4.1, 12.501], [7.997, 10.326, 7.44], [5.934, 3.531, 6.714], [3.774, 6.914, 6.144], [7.938, 2.588, 9.586], [1.744, 1.634, 11.325], [10.405, 7.762, 13.01], [7.532, 3.424, 6.656], [6.37, 5.112, 12.59], [3.947, 5.738, 8.895], [5.308, 9.598, 5.783], [4.627, 8.132, 5.432], [0.841, 7.464, 6.535], [4.285, 0.281, 5.366], [6.389, 2.413, 9.824], [6.11, 10.322, 11.674], [0.243, 1.312, 11.807], [9.267, 0.731, 11.452], [4.343, 5.45, 5.679], [10.433, 6.501, 9.22], [7.237, 6.496, 12.601], [8.605, 3.689, 10.624], [1.039, 3.145, 15.067], [3.699, 4.634, 12.264], [2.772, 5.903, 10.063], [8.807, 1.227, 9.994], [1.712, 0.873, 5.301], [0.205, 7.022, 14.436], [2.883, 0.447, 11.438], [3.745, 3.112, 21.821], [3.43, 6.76, 19.656], [2.628, 3.172, 18.04], [8.945, 8.358, 23.775], [7.852, 7.297, 16.042], [10.242, 3.107, 23.403], [2.331, 8.36, 22.303], [4.994, 3.108, 23.405], [6.466, 10.108, 22.013], [9.175, 3.233, 19.588], [10.44, 8.519, 20.434], [8.994, 6.607, 21.818], [5.318, 9.928, 16.023], [8.945, 1.36, 23.775], [10.242, 6.607, 23.403], [10.243, 10.107, 23.404], [7.579, 1.358, 22.3], [3.213, 7.59, 14.16], [5.075, 7.828, 19.457], [6.749, 2.797, 16.81], [4.514, 6.634, 15.163], [8.994, 10.107, 21.818], [3.696, 8.361, 23.779], [10.081, 4.132, 15.94], [7.771, 7.883, 20.162], [3.696, 4.864, 23.779], [2.33, 4.861, 22.304], [9.661, 6.855, 19.884], [8.414, 3.075, 15.71], [0.886, 4.858, 23.826], [3.696, 1.361, 23.778], [8.946, 4.859, 23.776], [1.217, 6.61, 22.014], [3.333, 5.925, 17.785], [8.996, 3.108, 21.817], [6.139, 8.357, 23.823], [0.74, 5.642, 16.754], [6.467, 3.107, 22.015], [6.588, 6.123, 17.346], [4.993, 10.107, 23.404], [4.154, 3.367, 19.516], [2.592, 4.787, 20.178], [6.138, 1.358, 23.826], [4.147, 9.879, 17.703], [1.216, 3.108, 22.016], [1.217, 10.11, 22.015], [7.58, 4.858, 22.3], [7.618, 2.7, 18.548], [2.329, 1.359, 22.304], [6.567, 6.48, 19.386], [3.848, 9.386, 14.697], [7.579, 8.358, 22.3], [0.491, 10.288, 19.776], [5.062, 5.195, 19.886], [3.487, 3.842, 14.797], [3.745, 10.109, 21.82], [4.993, 6.607, 23.404], [6.466, 6.607, 22.013], [3.745, 6.611, 21.819], [10.314, 3.462, 17.849], [2.218, 0.913, 20.094], [0.888, 8.358, 23.827], [3.855, 7.165, 12.317], [0.652, 9.614, 17.927], [1.344, 4.77, 18.467], [1.637, 6.093, 13.792], [5.131, 3.694, 17.716], [0.888, 1.357, 23.827], [7.848, 5.01, 20.165], [6.138, 4.857, 23.825], [2.672, 8.63, 20.173], [6.833, 8.811, 16.569], [8.153, 1.168, 12.59], [7.387, 7.005, 14.132], [9.118, 7.041, 17.893], [3.874, 10.259, 19.607], [1.798, 4.164, 13.418], [5.151, 3.942, 13.577], [2.779, 2.217, 16.16], [3.568, 0.821, 13.708], [6.442, 10.362, 14.285], [9.703, 7.978, 15.542], [4.818, 5.351, 16.601], [4.86, 1.521, 19.738], [9.731, 5.685, 14.71], [9.832, 1.383, 19.848], [5.616, 1.333, 16.345], [1.241, 6.85, 18.906], [0.514, 7.781, 17.179], [6.045, 4.244, 15.366], [1.504, 7.828, 15.324], [8.358, 3.378, 13.477], [5.672, 2.086, 13.094]]}, "structure_after_r2SCAN": {"cell_angstrom": [10.5, 10.5, 29.0], "elements": "O Si O Si O O O O O O Si O Si O O O O Si O Si O O O Si O O Si O O O O Si Si Si O O Si O Si O O O O O O O Si Si Si O Si O Si Si O Si O O O O Si O Si Si O O O O O O Si O O Hf O O Hf Hf Hf Hf O Hf O O Hf O Hf Hf Hf Hf O Hf O O O Hf O O Hf Hf O O O O O O O O O O O Hf Hf O O O O O Hf O Hf Hf O Hf Hf O O O Hf O O O O O O O Hf O O O O O O O O O O Sn Sn Sn Sn Ag O O Sn O O O O O Sn O O Ag O", "tags": "011100111010010010100100011001100000111000110001110100000111101111111011211212222112122221111221122112222122121211212221211211122221121111121211111111111111111111111", "positions_angstrom": [[3.092, 1.121, 7.539], [0.17, 8.45, 11.528], [5.139, 5.83, 10.04], [6.641, 0.795, 12.896], [2.183, 6.984, 5.747], [3.866, 6.94, 7.788], [1.738, 2.067, 9.719], [10.233, 7.788, 10.142], [4.372, 8.931, 10.4], [9.058, 6.115, 8.457], [2.874, 9.533, 10.538], [5.565, 9.463, 7.38], [1.804, 0.98, 8.504], [0.236, 5.268, 10.161], [3.583, 2.873, 5.724], [0.832, 9.074, 6.386], [10.53, 4.909, 19.69], [8.568, 6.41, 6.946], [2.082, 10.003, 9.203], [7.041, 9.083, 7.942], [3.903, 4.361, 8.022], [9.617, 9.67, 11.596], [1.005, 6.893, 8.059], [4.42, 4.039, 6.507], [9.868, 6.897, 6.057], [6.609, 7.69, 11.674], [5.983, 8.938, 10.854], [9.535, 0.22, 5.378], [8.294, 2.97, 8.007], [2.461, 2.489, 12.475], [1.805, 8.683, 11.439], [8.001, 0.454, 5.91], [0.483, 0.132, 6.112], [3.167, 1.306, 5.933], [6.786, 10.088, 5.173], [8.024, 4.979, 6.324], [3.991, 5.931, 11.244], [8.719, 5.973, 11.825], [9.666, 4.759, 11.259], [7.524, 7.674, 7.188], [7.779, 2.079, 5.732], [0.487, 0.898, 7.559], [6.919, 9.012, 9.534], [10.59, 4.064, 12.41], [7.997, 10.326, 7.44], [5.934, 3.531, 6.714], [3.774, 6.914, 6.144], [8.004, 2.558, 9.574], [1.79, 1.621, 11.282], [10.506, 7.693, 12.918], [7.532, 3.424, 6.656], [6.406, 5.17, 12.465], [3.947, 5.738, 8.895], [5.308, 9.598, 5.783], [4.627, 8.132, 5.432], [0.841, 7.464, 6.535], [4.285, 0.281, 5.366], [6.47, 2.359, 9.89], [6.108, 10.259, 11.771], [0.301, 1.337, 11.795], [9.338, 0.733, 11.411], [4.343, 5.45, 5.679], [10.43, 6.513, 9.196], [7.331, 6.509, 12.531], [8.683, 3.656, 10.616], [1.238, 3.095, 14.994], [3.749, 4.605, 12.202], [2.806, 5.915, 10.081], [8.902, 1.205, 9.941], [1.712, 0.873, 5.301], [0.289, 6.984, 14.35], [2.921, 0.425, 11.406], [3.863, 3.168, 21.598], [3.516, 6.802, 19.445], [2.794, 3.117, 17.813], [9.064, 8.415, 23.552], [7.915, 7.427, 15.953], [10.361, 3.164, 23.18], [2.449, 8.416, 22.08], [5.113, 3.164, 23.182], [6.584, 10.164, 21.79], [9.243, 3.291, 19.37], [10.565, 8.551, 20.233], [9.113, 6.663, 21.594], [5.289, 9.988, 15.865], [9.063, 1.417, 23.552], [10.36, 6.663, 23.18], [10.362, 10.163, 23.181], [7.698, 1.414, 22.077], [3.283, 7.6, 14.074], [5.141, 7.856, 19.113], [6.754, 2.777, 16.581], [4.692, 6.837, 15.09], [9.113, 10.163, 21.595], [3.815, 8.417, 23.556], [10.173, 4.06, 15.777], [7.878, 7.958, 19.962], [3.814, 4.921, 23.556], [2.448, 4.917, 22.081], [9.785, 6.889, 19.692], [8.445, 3.09, 15.547], [1.005, 4.914, 23.602], [3.814, 1.417, 23.555], [9.064, 4.916, 23.553], [1.336, 6.666, 21.791], [3.419, 5.9, 17.578], [9.114, 3.164, 21.594], [6.257, 8.413, 23.6], [0.772, 5.636, 16.587], [6.586, 3.164, 21.792], [6.727, 6.188, 17.185], [5.112, 10.163, 23.181], [4.308, 3.44, 19.401], [2.706, 4.787, 19.936], [6.256, 1.414, 23.603], [4.076, 10.056, 17.459], [1.335, 3.164, 21.793], [1.335, 10.166, 21.792], [7.699, 4.914, 22.077], [7.698, 2.737, 18.255], [2.448, 1.416, 22.081], [6.678, 6.563, 19.232], [3.904, 9.48, 14.479], [7.698, 8.415, 22.077], [0.534, 10.36, 19.621], [5.184, 5.249, 19.719], [3.631, 3.892, 14.721], [3.863, 10.166, 21.597], [5.112, 6.664, 23.18], [6.584, 6.664, 21.79], [3.864, 6.667, 21.596], [10.445, 3.42, 17.664], [2.29, 0.982, 19.873], [1.006, 8.415, 23.604], [3.985, 7.139, 12.283], [0.716, 9.68, 17.757], [1.451, 4.77, 18.252], [1.774, 6.095, 13.721], [5.27, 3.78, 17.546], [1.006, 1.414, 23.604], [7.968, 5.056, 19.924], [6.256, 4.913, 23.602], [2.783, 8.684, 19.941], [6.832, 8.931, 16.444], [8.202, 1.199, 12.502], [7.474, 7.014, 14.061], [9.2, 7.144, 17.728], [3.942, 10.321, 19.423], [1.887, 4.177, 13.331], [5.258, 3.945, 13.429], [3.162, 2.371, 16.023], [3.19, 0.816, 13.728], [6.569, 10.679, 14.373], [9.789, 7.969, 15.391], [4.968, 5.461, 16.452], [4.975, 1.565, 19.501], [9.86, 5.619, 14.542], [9.848, 1.431, 19.651], [5.161, 1.561, 16.093], [1.362, 6.864, 18.705], [0.585, 7.841, 17.045], [6.146, 4.3, 15.209], [1.598, 7.847, 15.222], [8.331, 3.453, 13.319], [5.678, 2.126, 12.907]]}, "run_times": ["melt and quench of 2 cells with the learned potential PET-MAD, 64 runs (165 atoms): 2,189 to 5,012 s each on 4 vCPUs (AMD EPYC, Intel Xeon).", "r²SCAN relaxation, 127 runs (165 atoms): 136 to 1,533 s each on 16 vCPUs (AMD EPYC, Intel Xeon).", "HSE06 single point, 4 runs (165 atoms): 758 to 1,166 s each on 16 vCPUs (Intel Xeon)."]}